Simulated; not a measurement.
{"series": "CH3OH* → CH3O* + H* on Rh(111)", "what_changes": "the layer that covers the face", "about": "These values are gathered from the members' own records, and the series may have further members that aren't given here. A pair of members is compared in the methods that have both. The methods disagree on it if two put it in opposite orders, each by more than any stated margin, and it's otherwise too close to tell if one is within that margin. Signs are counted likewise. A percentage is null where the mean size is within the margin. Agreement between methods doesn't show that they're right.", "quantities": [{"quantity": "the top above the free molecule, in eV", "methods_and_checks": ["Plane-wave PAW DFT. rev-vdW-DF2 made the structures and vibrations, from starts that learned potentials proposed, and r²SCAN+rVV10, optB88-vdW and RPBE are single points on those structures. optB88-vdW is close kin to rev-vdW-DF2, so their agreement shows little. RPBE has no dispersion, so it binds large fragments too weakly, to the slab and to each other. A star marks what is adsorbed. Energies are electronic, with no zero-point energy unless they say so. PET-MAD ran with D3 dispersion. A covered cell keeps its whole layer, and no barrier to getting through that is counted. Against 15 barriers of small molecules on Ru, Rh, Ir and NiAl, derived from measurements (three are those of functionals that match molecular beams, one of them RPBE), the mean absolute error was 0.41 eV (46% of the mean size) in rev-vdW-DF2, 0.50 (55%) in r²SCAN+rVV10, 0.35 (39%) in optB88-vdW and 0.16 (18%) in RPBE. On average rev-vdW-DF2 put the 7 from the gas 0.56 eV (77%) too low, the 5 splittings on the surface 0.29 eV (31%) too low and the 3 recombinations 0.28 eV (22%) too high. In rev-vdW-DF2, 29 differences between them of over 0.2 eV (0.87 on average) were 58% off, and 86% had the right sign. So rev-vdW-DF2 missed our pass mark (0.2 eV and 25%, with differences under 50% off and 85% right in sign). RPBE met it. Trends between faces are barely tested. No measured case had a halogen, a precursor or a large ligand, or was on Mo or a silicide. That check is of clean faces. Among spectators only two values were checked, water's binding among O on Ru and CO's barrier to burning among O on Rh (with 0.44 of a layer, against the measured 0.5), and the mean absolute error was 0.18 eV (20% of the mean size) in rev-vdW-DF2, 0.33 (37%) in r²SCAN+rVV10, 0.18 (21%) in optB88-vdW and 0.27 (30%) in RPBE. These are too few for a pass."], "members": [{"member": "none", "rev-vdW-DF2": 0.15, "r²SCAN+rVV10": 0.03, "optB88-vdW": 0.15, "RPBE": 0.91}, {"member": "acac*, 2 in the cell, or 1.3 a nm² (acac is acetylacetonate, C5H7O2)", "note": "Its own record lists doubts.", "rev-vdW-DF2": 0.09, "r²SCAN+rVV10": -0.03, "optB88-vdW": 0.06, "RPBE": 0.91}, {"member": "hfac*, 2 in the cell, or 1.3 a nm² (hfac is hexafluoroacetylacetonate, C5HO2F6)", "note": "Its own record lists doubts.", "rev-vdW-DF2": 0.12, "r²SCAN+rVV10": 0.01, "optB88-vdW": 0.1, "RPBE": 0.99}, {"member": "(Cp)*, 3 in the cell, or 1.9 a nm² (Cp is cyclopentadienyl, C5H5)", "note": "Its own record lists doubts.", "rev-vdW-DF2": 0.12, "r²SCAN+rVV10": 0.0, "optB88-vdW": 0.08, "RPBE": 0.94}, {"member": "(EtCp)*, 3 in the cell, or 1.9 a nm² (EtCp is ethylcyclopentadienyl, C7H9)", "note": "Its own record lists doubts.", "rev-vdW-DF2": 0.15, "r²SCAN+rVV10": 0.03, "optB88-vdW": 0.1, "RPBE": 1.11}, {"member": "(MeCp)*, 3 in the cell, or 1.9 a nm² (MeCp is methylcyclopentadienyl, C6H7)", "note": "Its own record lists doubts.", "rev-vdW-DF2": 0.09, "r²SCAN+rVV10": -0.03, "optB88-vdW": 0.06, "RPBE": 0.99}, {"member": "acac*, 3 in the cell, or 1.9 a nm² (acac is acetylacetonate, C5H7O2)", "note": "Its own record lists doubts.", "rev-vdW-DF2": 0.14, "r²SCAN+rVV10": 0.01, "optB88-vdW": 0.11, "RPBE": 1.21}, {"member": "Me-amd*, 4 in the cell, or 2.5 a nm² (Me-amd is N,N'-dimethylacetamidinate, C4H9N2)", "note": "Its own record lists doubts.", "rev-vdW-DF2": 0.02, "r²SCAN+rVV10": -0.12, "optB88-vdW": -0.04, "RPBE": 1.15}, {"member": "CH2CHCH2*, 3 in the cell, or 3.0 a nm²", "note": "Its own record lists doubts.", "rev-vdW-DF2": 0.16, "r²SCAN+rVV10": 0.02, "optB88-vdW": 0.14, "RPBE": 1.21}, {"member": "PF3*, 3 in the cell, or 3.0 a nm²", "note": "Its own record lists doubts.", "rev-vdW-DF2": 0.11, "r²SCAN+rVV10": 0.0, "optB88-vdW": 0.08, "RPBE": 0.95}, {"member": "CO*, 6 in the cell, or 6.0 a nm²", "note": "Its own record lists doubts.", "rev-vdW-DF2": 0.12, "r²SCAN+rVV10": 0.02, "optB88-vdW": 0.08, "RPBE": 0.94}, {"member": "Cl*, 6 in the cell, or 6.0 a nm²", "rev-vdW-DF2": 0.31, "r²SCAN+rVV10": 0.21, "optB88-vdW": 0.28, "RPBE": 1.19}, {"member": "CO*, 10 in the cell, or 9.9 a nm²", "note": "Its own record lists doubts.", "rev-vdW-DF2": 0.63, "r²SCAN+rVV10": 0.44, "optB88-vdW": 0.57, "RPBE": 1.92}, {"member": "F*, 12 in the cell, or 11.9 a nm²", "rev-vdW-DF2": 0.65, "r²SCAN+rVV10": 0.59, "optB88-vdW": 0.64, "RPBE": 1.71}, {"member": "O*, 12 in the cell, or 11.9 a nm²", "rev-vdW-DF2": 0.65, "r²SCAN+rVV10": 0.49, "optB88-vdW": 0.63, "RPBE": 1.5}], "agreement": {"margin": 0.05, "all methods but RPBE": {"on_each_member's_sign": {"agree": 4, "disagree": 0, "too_close_to_tell": 11}, "on_each_pair's_order": {"agree": 59, "disagree": 0, "too_close_to_tell": 46}}, "all methods": {"on_each_member's_sign": {"agree": 4, "disagree": 1, "too_close_to_tell": 10}, "on_each_pair's_order": {"agree": 46, "disagree": 10, "too_close_to_tell": 49}}, "r²SCAN+rVV10 against rev-vdW-DF2": {"on_each_member's_sign": {"agree": 4, "disagree": 0, "too_close_to_tell": 11}, "on_each_pair's_order": {"agree": 61, "disagree": 0, "too_close_to_tell": 44}, "mean_difference": -0.123, "mean_absolute_difference_as_percent_of_the_mean_size": 52.4, "mean_absolute_difference_in_changes_between_members_as_percent_of_their_mean_size": 14.4}, "optB88-vdW against rev-vdW-DF2": {"on_each_member's_sign": {"agree": 14, "disagree": 0, "too_close_to_tell": 1}, "on_each_pair's_order": {"agree": 61, "disagree": 0, "too_close_to_tell": 44}, "mean_difference": -0.0313, "mean_absolute_difference_as_percent_of_the_mean_size": 13.4, "mean_absolute_difference_in_changes_between_members_as_percent_of_their_mean_size": 8.8}, "RPBE against rev-vdW-DF2": {"on_each_member's_sign": {"agree": 14, "disagree": 0, "too_close_to_tell": 1}, "on_each_pair's_order": {"agree": 50, "disagree": 8, "too_close_to_tell": 47}, "mean_difference": 0.941, "mean_absolute_difference_as_percent_of_the_mean_size": 402.3, "mean_absolute_difference_in_changes_between_members_as_percent_of_their_mean_size": 75.4}}}]}